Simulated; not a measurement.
{"formula": "Pb2YSbO6", "space_group": "C2/c", "property": "band gap under pressure", "method": {"name": "r²SCAN, from cells of slightly less and more volume with the shape and atoms relaxed, at 0 K", "program": "dft", "known_error": "In our tests of r²SCAN on nine mostly stiff crystals without moments, the gap's dE/d ln V was on average 1.0 eV from the measured one and its dE/dP 7 meV per GPa, though a soft crystal's error per GPa can be many times that."}, "notes": ["The slopes leave out spin–orbit coupling, which can change them.", "The remaining notes are on the crystal's structure and ground state.", "The gap in r²SCAN is typically 20 to 30% too narrow, by our tests.", "With spin–orbit coupling a gap in r²SCAN is usually too narrow, so it needn't be nearer the real one than the gap without."], "structure": {"cell": {"a": 10.228, "b": 5.858, "c": 10.189, "beta": 108.61}, "sites": [["Pb", "8f", 0.1325, 0.2134, 0.6274], ["Y", "4e", 0, 0.2531, 0.25], ["Sb", "4c", 0.25, 0.25, 0], ["O", "8f", 0.1006, 0.204, 0.085], ["O", "8f", 0.149, 0.0363, 0.85], ["O", "8f", 0.157, 0.4853, 0.3844]], "relaxed_in": "r²SCAN", "starting_structure": "a measured one from the Crystallography Open Database"}, "values": {"gap_slope_with_pressure_meV_per_GPa": -15.4, "gap_slope_with_log_volume_eV": 1.75, "least_direct_gap_slope_with_log_volume_eV": 1.76, "hydrostatic_bulk_modulus_GPa": 114}, "ground_state": {"method": "r²SCAN", "program": "dft", "energy_above_hull_meV_per_atom": 12, "band_gap_eV": 3.31, "band_gap_with_spin_orbit_eV": 3.03, "magnetic_order": "none"}, "notes_on_the_results": {"notes": ["With 2% less and more volume (steps of 0.02 in ln V), and the shape and atoms relaxed, the pressure changes by +2.43 and −2.12 GPa, which is a bulk modulus of 114 GPa. Each 1% of volume changes a by 0.40%, b by 0.50% and c by 0.16%, and the angles too.", "The r²SCAN gap changes by −32 meV when squeezed and by +38 meV when stretched, so dE/d ln V is 1.75 eV and dE/dP is −15.4 meV per GPa.", "The gap stays direct, so the least direct gap has nearly the same slope."]}, "run_times": {"this_property": ["r²SCAN relaxation in a fixed cell, 7 runs (20 atoms, 160 k-points): from 12 s (1 step) to 77 s (5 steps) on 16 vCPUs (AMD EPYC), summing to 3.4 min.", "r²SCAN single point with band energies, 3 runs (20 atoms, 32 k-points, bands at 40 k-points): 8 to 10 s each on 16 vCPUs (AMD EPYC), summing to 27 s.", "Together these used 62 vCPU-minutes."]}}